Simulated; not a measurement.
{"formula": "Ca2Au3P", "space_group": "Pmm2", "property": "orbital make-up of the electronic states", "method": {"name": "r²SCAN, with Löwdin's projections of the states", "program": "our DFT code", "known_error": "In our tests on 61 crystals, our DFT code and VASP agreed within 0.05 eV on a centre and 1 point on a share nine times in ten, but another choice of orbitals often changes a share by 10 to 60% of itself, and typically moves a centre by 0.1 eV, or by 0.3 for an early metal's d and 0.7 for a metal's p."}, "notes": ["Our DFT code projects the states on free atoms' orbitals, made orthogonal by Löwdin's method, and our own script averages over energy, so counts and shares are approximate.", "A shell's centre is the mean energy of the middle 80% of its filled states, over all its element's atoms, and its marks are the means around their 10% and 90% points. Its count includes its share of the bonds, so a formally empty shell has one too.", "Energies are from the Fermi level, and states are counted down to −12 eV, or −17 for P 3p. A shell may have gaps between its marks, so its centre is a mean and needn't be a level. Weight in a distant band can pull a mark far out, and the centre too.", "Densities of states are of both spins, and are converged to about 5%, except beside narrow peaks and in dips. Those at the Fermi level are averaged over about 0.1 eV, so beside a steep edge they take in its tail.", "The empty d shell of Ca is projected on for the shares, and not for the counts.", "The d shell of Ca is wide enough to take in part of the neighbours' states, so its weight at the Fermi level can be too high.", "These states are calculated without spin–orbit coupling, which would split Au 5d."], "caution": "Some of these results are doubtful; see the notes after them.", "values": {"filled_shells": {"Au 5d": {"electrons_per_atom": 9.8, "centre_eV": -4.77, "lower_mark_eV": -6.1, "upper_mark_eV": -3.1}, "P 3p": {"electrons_per_atom": 4.4, "centre_eV": -3.31, "lower_mark_eV": -6.8, "upper_mark_eV": -0.6}}, "states_at_the_fermi_level_per_eV_per_atom": 0.36, "mean_states_per_eV_per_atom_in_ranges_from_the_fermi_level": {"−1.5 to 0 eV": 0.39, "−0.3 to 0 eV": 0.36, "0 to 0.3 eV": 0.33, "0 to 1.5 eV": 0.33}, "shares_at_the_fermi_level_percent": {"Ca 3d": 25, "P 3p": 22, "Au 5d": 10, "the rest": 44}, "states_at_the_fermi_level_per_eV_per_atom_of_its_element": {"Ca 3d": 0.27, "Au 5d": 0.069, "P 3p": 0.47}}, "structure": {"cell": {"a": 3.925, "b": 4.341, "c": 7.792}, "sites": [["Ca", "1a", 0, 0, 0], ["Ca", "1b", 0, 0.5, 0.4871], ["Au", "1c", 0.5, 0, 0.3043], ["Au", "1c", 0.5, 0, 0.6531], ["Au", "1d", 0.5, 0.5, 0.8596], ["P", "1d", 0.5, 0.5, 0.1726]], "relaxed_in": "r²SCAN", "starting_structure": "a calculated one from the Alexandria database"}, "ground_state": {"method": "r²SCAN", "program": "our DFT code", "energy_above_hull_meV_per_atom": 65, "magnetic_order": "none"}, "notes_on_the_results": {"notes": ["Within 1.5 eV of the Fermi level the density of states, per eV and atom and averaged over about 0.1 eV, is highest (0.48) at −0.85 eV. Within 1.5 eV of the Fermi level it is lowest (0.30) at +1.10 eV.", "The rest of the states lies in shells that aren't named, such as most elements' outer s, or in no orbital, as between the atoms. At the Fermi level it is so large that the named shells are a poor description. Most metals' empty p shells aren't projected on, so their neighbours' counts and shares take in part of that weight."]}, "run_times": {"this_property": ["Our DFT code, r²SCAN single point with density of states, 2 runs (6 atoms, 360 k-points, 2,295-point k-mesh for the density of states): 23 to 27 s each on 16 vCPUs (AMD EPYC).", "Of these, the runs added for the analysis of the shells (methods run: r²SCAN) used 6.1 vCPU-minutes.", "Of these, the runs added for the analysis of the Fermi level (methods run: r²SCAN) used 7.2 vCPU-minutes.", "A calculation may also rest on runs that weren't added for it."]}}